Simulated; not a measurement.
{"formula": "TiTaIn2", "space_group": "P4/mmm", "property": "relaxed structure and formation energy", "method": {"name": "r²SCAN", "program": "dft", "known_error": "On alloys and other crystals with few anions or none in our tests, it missed measured formation enthalpies by 0.05 eV per atom and volumes by 1.5% on average. Its competing phases and elements may have used any of our builds. Put on one zero, their energies agreed within 0.13 meV per atom in nine of ten, but about one magnetic run in fifty ended in another state."}, "notes": ["A learned potential took the relaxation's first steps, and DFT finished it. No distortion of lower symmetry was looked for, except any that an order of spins or orbitals brings, so the crystal may be unstable against one.", "The values with spin–orbit coupling rest on a further run, with no atom moved and the spins started along c. All the others leave it out.", "The hull is built from a list of measured and predicted phases of these elements, in the same method. Most of those were relaxed by a learned potential and then loosely by DFT, which in a few left the potential's cell as it was.", "In our tests the cohesive energies of 22 transition metals missed by 0.4 eV per atom on average, and a compound carries its elements' errors in proportion.", "The states at the Fermi level are averaged over about 0.1 eV.", "The formation energy is relative to ω-Ti (lower in r²SCAN than its usual form), bcc Ta and tetragonal In.", "Our list of phases has no other structure of this formula, so none was compared."], "caution": "Some of these results are doubtful; see the notes after them.", "values": {"formation_energy_eV_per_atom": -0.066, "energy_above_hull_meV_per_atom": 126, "cohesive_energy_eV_per_atom": 4.43, "band_gap_eV": 0.0, "states_at_fermi_level_per_eV_per_atom": 0.46, "unenhanced_sommerfeld_coefficient_mJ_per_K2_per_mol_of_atoms": 1.09, "density_g_per_cm3": 9.91, "volume_Å3_per_atom": 19.21, "magnetic_order": "antiferromagnetic", "kind_of_order_is_decided_in_this_method": true, "net_moment_μB_per_formula_unit": 0.0, "formation_energy_with_spin_orbit_eV_per_atom": -0.073, "band_gap_with_spin_orbit_eV": 0.0, "states_at_fermi_level_with_spin_orbit_per_eV_per_atom": 0.45, "dimensions_of_bonding": 3, "is_polar": false, "nearest_neighbours_Å": {"In–In": 2.95, "Ta–Ta": 2.95, "Ti–Ti": 2.95}, "neighbours": {"Ti": "4 Ti at 2.95 Å and 8 In at 3.02 Å [cuboctahedron]", "Ta": "4 Ta at 2.95 Å and 8 In at 3.05 Å [cuboctahedron]", "In": "4 In at 2.95 Å, 4 Ti at 3.02 Å and 4 Ta at 3.05 Å [cuboctahedron]"}, "lowest_mixture_of_other_formulas": [{"formula": "Ti2In5", "space_group": "P4/mbm", "share_of_atoms": 0.583, "formation_energy_eV_per_atom": -0.251, "structure_is_from": "the Materials Project"}, {"formula": "Ta", "space_group": "P-42_1m", "share_of_atoms": 0.25, "formation_energy_eV_per_atom": -0.01, "lies_below_the_elements_reference": true, "structure_is_from": "the Materials Project"}, {"formula": "TiIn", "space_group": "P4/mmm", "share_of_atoms": 0.167, "formation_energy_eV_per_atom": -0.263, "structure_is_from": "the Materials Project"}], "energy_above_that_mixture_meV_per_atom": 126}, "structure": {"cell": {"a": 2.949, "c": 8.836}, "sites": [["Ti", "1a", 0, 0, 0], ["Ta", "1b", 0, 0, 0.5], ["In", "2h", 0.5, 0.5, 0.2476]], "relaxed_in": "r²SCAN", "before_relaxation": {"source": "a guess, made by putting other elements into a known structure and scaling its cell", "space_group": "P4/mmm", "cell": {"a": 2.965, "c": 8.646}, "sites": [["Ti", "1a", 0, 0, 0], ["Ta", "1b", 0, 0, 0.5], ["In", "2h", 0.5, 0.5, 0.2601]]}}, "notes_on_the_results": {"notes": ["Only some starts reach its moments, and DFT often gives such a metal moments that the real one lacks, so this one's may not be real."]}, "run_times": {"relaxation_and_ground_state": ["The learned potential PET-MAD, first guess at the structure, which DFT may not use (4 atoms): 12 s on 4 vCPUs (AMD EPYC).", "r²SCAN single point, 13 runs: from 5 s (4 atoms, 392 k-points, light settings) to 18 s (8 atoms, 200 k-points, spin-polarised, light settings) on 4 vCPUs (AMD EPYC), summing to 2.0 min.", "r²SCAN single point (8 atoms, 1,440 k-points, spin-polarised): 19 s on 16 vCPUs (Intel Xeon).", "r²SCAN relaxation, 2 runs (4 atoms, 486 k-points): 8 s (4 steps) and 10 s (5 steps) on 4 vCPUs (AMD EPYC).", "r²SCAN relaxation, 3 runs (4 steps): from 8 s (4 atoms, 2,880 k-points) to 13 s (4 atoms, 2,890 k-points) on 16 vCPUs, summing to 30 s.", "r²SCAN single point with band energies (8 atoms, 1,440 k-points, bands at 148 k-points, spin-polarised): 11 s on 16 vCPUs (AMD EPYC).", "r²SCAN single point with density of states (8 atoms, 128 k-points, 1,024-point k-mesh for the density of states, spin-polarised): 8 s on 16 vCPUs (AMD EPYC).", "r²SCAN+SOC single point with density of states (8 atoms, 128 k-points, 1,024-point k-mesh for the density of states): 27 s on 16 vCPUs (AMD EPYC).", "Together these used 35 vCPU-minutes."]}}